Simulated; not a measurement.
{"property": "how strain changes a hop's barrier", "host": "hexagonal La2O3", "formula": "La2O3", "defect": "an interstitial H", "symbol": "H_i", "method": "Plane-wave PAW DFT, in a supercell of 120 sites with one k-point away from Γ, Gaussian smearing of 0.01 eV and no symmetry, at 0 K and without vibrations, dispersion or spin–orbit coupling. The starts are the lowest form and the highest saddle of the lowest path for long-range travel that a search with elastic bands had found in r²SCAN, without strain and with an older build. r²SCAN relaxed the atoms to 0.005 eV/Å without strain, and to 0.01 at each strain of the series. The saddle, to twice those forces, came from a minimum-mode search that tested its curvature and order once but not its ends, and was mostly followed by relaxations across that mode and our own Newton steps along it. HSE06 and PBEsol each moved the atoms again, without strain. Each method has its own lattice and elastic constants, and its cutoff's middle is 570 eV in r²SCAN, 510 eV in HSE06 and 510 eV in PBEsol. Each relaxed cell was searched for lower electronic states. A strained one starts from the unstrained structure and magnetic order, so another form may come lower under strain. Dipoles come from the stress less the perfect supercell's, averaged over the defect's own symmetry. Charged formation energies have Kumagai and Oba's correction, with r²SCAN's static permittivity and its slope in the strain. Their dipoles take the band edge's own slope, in place of the program's estimated offset. A barrier is a plain difference of energies.", "known_error": "This kind missed its check against measurements. The main methods missed five measured migration volumes, all small, by 93% of their mean size on average. Only one was in a host with a gap, germanium, where r²SCAN has the right sign but over twice the size. No saddle's anisotropy was checked. A migration volume can depend on the supercell's size, mostly in oxides and Ge. In r²SCAN a larger supercell changed 13 of 77 migration volumes by over 10% and 0.5 Å³, with a median of 19% among those. Ten of them were among the 32 in oxides, and two among the five in Ge.", "definitions": "Strain and stress are positive in tension. The conventional cell's a lies along x and its b in the plane of x and y, and tensors are listed as xx, yy, zz, yz, xz and xy. The elastic dipole is minus the formation energy's slope in the strain, with the atoms' chemical potentials fixed. The relaxation volume is that energy's slope in the pressure, where 1 Å³ is 6.24 meV/GPa. It's the crystal's change of volume at a fixed number of sites. An atom's listed neighbours are only its nearest, and may leave out bonds that are over about a tenth longer. A charged defect's values depend on where its electrons go, and have the Fermi level tied to the valence band's top unless they name the conduction band. Where a strain splits either edge, dipoles and slopes take its mean. In this host two valleys of the valence band's top are nearly level, so its slope is a blend of theirs. The barrier is the saddle's energy over the lowest form's, which needn't lie beside it, and leaves out the defect's formation. The migration dipole is the saddle's less the mean over the lowest form's orientations, and a positive migration volume means that pressure raises the barrier. Under biaxial strain the crystal is a film on the named plane with a free face, and under uniaxial stress a bar along the named direction with free sides, both by linear elasticity. Slopes are for the printed orientation under each equivalent plane or direction. The series takes at each sign the one that lowers the energy most, as if the defect could turn, and does so for the form and the saddle separately, so it gives the easiest copy of this hop, which needn't be enough for long-range travel. The barrier's slopes hold only while a strain splits the lowest form's orientations by less than kT.", "notes": ["This charge needn't be the stable one at a given Fermi level.", "Without strain, one such path runs only within one plane, or any equivalent one, and the search found none as low that spreads further."], "host_crystal": {"space_group": "P-3m1", "a_b_c_Å": {"r²SCAN": [3.935, 3.935, 6.127], "HSE06": [3.919, 3.919, 6.139], "PBEsol": [3.906, 3.906, 6.041]}, "volume_per_atom_Å3": {"r²SCAN": 16.43, "HSE06": 16.33, "PBEsol": 15.97}, "bulk_modulus_GPa": {"r²SCAN": 116, "HSE06": 117, "PBEsol": 117}, "elastic_constants_in_r²SCAN_GPa": {"C11": 212, "C12": 127, "C13": 85, "C14": 31, "C24": -31, "C33": 134, "C44": 64, "C56": 31, "C66": 43}, "band_gap_eV": {"r²SCAN": 4.23, "HSE06": 5.28, "PBEsol": 3.77}, "gap_under_pressure_meV_per_GPa": {"r²SCAN": 1.8, "HSE06": 5.2, "PBEsol": 2.1}}, "lowest_form": {"charge": -1, "net_spin_μB": 0, "structure_in_r²SCAN": {"point_group_within_0.1_Å": "-3m", "in_words": "One H lies between the sites, with 6 O at 2.56 Å, 6 La at 2.66 Å and 2 O at 3.04 Å.", "nearest_atoms_Å": ["H 0.00 0.00 0.00", "O 2.06 -1.19 0.93", "O 2.06 1.20 -0.93", "O 0.00 -2.38 -0.94", "O -2.06 -1.19 0.93", "O 0.00 2.38 0.94", "O -2.06 1.19 -0.93", "La -1.91 1.10 1.49", "La 1.91 -1.10 -1.49", "La 0.00 2.20 -1.49", "La -1.91 -1.10 -1.49", "La 1.91 1.10 1.49", "La 0.00 -2.20 1.49", "O 0.00 0.01 -3.04", "O 0.00 -0.01 3.04"]}, "Bader_charges_and_volumes_in_r²SCAN": "H -0.61 e and 7.7 Å³; the perfect host's La +2.09 e and 18.8 Å³; the perfect host's O -1.39 e and 14.8 Å³", "elastic_dipole_eV": {"r²SCAN": [5.4, 5.4, 0.0, 0.0, 0.0, 0.0], "HSE06": [5.1, 5.1, 0.9, 0.0, 0.0, 0.0], "PBEsol": [4.1, 4.1, 0.8, 0.0, 0.0, 0.0]}, "relaxation_volume_Å3": {"r²SCAN": 2.7, "HSE06": 3.5, "PBEsol": 2.7}, "relaxation_volume_with_the_Fermi_level_at_the_conduction_band_Å3": {"r²SCAN": 2.4, "HSE06": 2.6, "PBEsol": 2.4}}, "saddle": {"charge": -1, "net_spin_μB": 0, "structure_in_r²SCAN": {"point_group_within_0.1_Å": "2/m", "in_words": "One H lies between the sites, with 2 La at 2.05 Å and 2 O at 2.44 Å. The host's other largest moves are O by 0.48 Å and O by 0.48 Å.", "nearest_atoms_Å": ["H 0.00 0.00 0.00", "La 0.00 -1.24 1.64", "La 0.00 1.24 -1.64", "O 2.44 0.00 0.00", "O -2.44 0.00 0.00"]}, "Bader_charges_and_volumes_in_r²SCAN": "H -0.58 e and 7.1 Å³", "elastic_dipole_eV": {"r²SCAN": [13.9, 4.7, 11.0, -2.7, 0.0, 0.0], "HSE06": [14.2, 4.4, 12.1, -2.6, 0.0, 0.0], "PBEsol": [12.0, 3.7, 11.9, -3.1, 0.0, 0.0]}, "relaxation_volume_Å3": {"r²SCAN": 14.4, "HSE06": 15.1, "PBEsol": 14.4}, "relaxation_volume_with_the_Fermi_level_at_the_conduction_band_Å3": {"r²SCAN": 14.1, "HSE06": 14.2, "PBEsol": 14.0}}, "hop": {"largest_moves_between_its_ends": "H by (0.0, -2.3, -1.0) Å", "barrier_eV": {"r²SCAN": 1.3, "HSE06": 1.23, "PBEsol": 1.38}, "migration_dipole_eV": {"r²SCAN": [8.5, -0.7, 11.0, -2.7, 0.0, 0.0], "HSE06": [9.1, -0.7, 11.2, -2.6, 0.0, 0.0], "PBEsol": [7.8, -0.4, 11.1, -3.1, 0.0, 0.0]}, "migration_volume_Å3": {"r²SCAN": 11.6, "HSE06": 11.6, "PBEsol": 11.6}, "slopes_of_the_barrier": {"meV_per_%_of_biaxial_strain": {"(0 0 1)": {"r²SCAN": 62, "HSE06": 51, "PBEsol": 70}}, "meV_per_%_of_strain_under_uniaxial_stress": {"[1 0 0]": {"r²SCAN": -83, "HSE06": -97, "PBEsol": -76}, "[1 1 0], [0 1 0]": {"r²SCAN": 60, "HSE06": 62, "PBEsol": 59}}}, "classical_rates_with_an_assumed_prefactor_of_1e13_per_s": {"at_400_°C": {"log10_of_hops_per_s": {"r²SCAN": 3.3, "HSE06": 3.8, "PBEsol": 2.7}, "factor_at_1_GPa_of_pressure": {"r²SCAN": 0.29, "HSE06": 0.29, "PBEsol": 0.29}, "range_of_the_methods_in_decades": 1.1}}}, "agreement_of_the_methods": "Each of the defect's volumes and slopes has 3 methods. Of the 8 that aren't close to zero, they agree on every sign, and their range is a median 7% of the largest size.", "series_in_r²SCAN": {"hydrostatic_pressure": {"volume_change_%": [-1.5, 0.0, 1.5], "pressure_GPa": [1.79, 0.0, -1.68], "lowest_form": {"mean_distance_from_H_to_its_6_nearest_O_Å": [2.554, 2.562, 2.57]}, "saddle": {"mean_distance_from_H_to_its_2_nearest_La_Å": [2.036, 2.054, 2.074]}, "barrier_eV": [1.424, 1.295, 1.171]}, "biaxial_strain_on_(0 0 1)": {"strain_%": [-2.0, -1.0, 0.0, 1.0, 2.0], "stress_GPa": [-5.02, -2.41, 0.0, 2.2, 4.2], "volume_change_per_unit_strain": 0.73, "lowest_form": {"mean_distance_from_H_to_its_6_nearest_O_Å": [2.525, 2.543, 2.562, 2.58, 2.598]}, "saddle": {"mean_distance_from_H_to_its_2_nearest_La_Å": [2.066, 2.06, 2.054, 2.049, 2.044]}, "barrier_eV": [1.151, 1.228, 1.295, 1.353, 1.4]}, "uniaxial_stress_along_[1 0 0]_unless_another_is_named": {"strain_%": [-1.0, 0.0, 1.0], "stress_GPa": [-0.89, 0.0, 0.87], "volume_change_per_unit_strain": 0.14, "lowest_form": {"mean_distance_from_H_to_its_6_nearest_O_Å": [2.559, 2.562, 2.565]}, "saddle": {"direction": ["[1 1 0]", null, "[1 0 0]"], "mean_distance_from_H_to_its_2_nearest_La_Å": [2.063, 2.054, 2.068]}, "barrier_eV": [1.232, 1.295, 1.212]}}, "run_times": ["r²SCAN relaxation and search for lower states of the perfect supercell, in the DFT code (120 atoms): 177 s on 8 vCPUs (AMD EPYC).", "r²SCAN relaxation and search for lower states, in the DFT code (121 atoms): 166 s on 8 vCPUs (AMD EPYC).", "r²SCAN relaxations and searches for lower states under strain of the perfect supercell, in the DFT code, 4 runs (120 atoms): 315 to 698 s each on 8 vCPUs (AMD EPYC).", "r²SCAN relaxations and searches for lower states under strain, in the DFT code (121 atoms): 1,491 s on 8 vCPUs (AMD EPYC).", "r²SCAN saddle search and search for lower states, in the DFT code (121 atoms): 704 s on 8 vCPUs (AMD EPYC).", "r²SCAN saddle searches and searches for lower states under strain, in the DFT code (121 atoms): 1,071 s on 8 vCPUs (AMD EPYC).", "HSE06 relaxation and search for lower states of the perfect supercell, in the DFT code (120 atoms): 48 s on one H200.", "HSE06 relaxation and search for lower states, in the DFT code (121 atoms): 41 s on one H200.", "HSE06 saddle search and search for lower states, in the DFT code (121 atoms): 39 s on one H200.", "PBEsol relaxation and search for lower states of the perfect supercell, in the DFT code (120 atoms): 154 s on 8 vCPUs (AMD EPYC).", "PBEsol relaxation and search for lower states, in the DFT code (121 atoms): 140 s on 8 vCPUs (AMD EPYC).", "PBEsol saddle search and search for lower states, in the DFT code (121 atoms): 145 s on 8 vCPUs (AMD EPYC)."]}